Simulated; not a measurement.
{"formula": "HfS2", "space_group": "R-3m", "property": "thermal expansion", "method": {"name": "the quasi-harmonic approximation to first order (Grüneisen's relation), by finite displacements in r²SCAN+rVV10", "program": "The DFT code for the forces and stresses, with our own scripts for the phonons and their sums", "known_error": "In our test of r²SCAN+rVV10 on four simple layered crystals, none of them a halide, a metal or a magnet, the mean coefficient was up to 15% from the measured one, and an axis's up to a third."}, "notes": ["The phonons are frozen waves at the 19 distinct wavevectors of a superlattice 18.2 Å across, in supercells of up to 15 atoms, with the crystal pulled and pushed by up to 0.8%. The modes that bend and part the layers lie in a small part of the zone, so our own scripts interpolate the force constants to a dense mesh, leaving out the long-range field of any polar mode.", "The modes and the stiffness are kept as at 0 K, so above 300 K a real crystal's coefficient usually rises further than these do.", "The full quasi-harmonic approximation, which lets the crystal soften as it swells, tends to overshoot in insulators. Here the full approximation takes each frequency as a straight line in the strain. In our test on seven cubic crystals, a fifth to a third of its rise over the first-order value came from that simplification.", "The listed modes are at the volume of 0 K, and their Grüneisen parameters are for pressure from all sides. A single mode's is less sure than a group's, above all at a low frequency.", "Left out are defects, melting and other changes of phase, and any anharmonicity beyond the modes' shift with strain.", "A mean coefficient is over the directions, and at one temperature unless a range is named. The bulk moduli are Reuss's bound. Those at 0 and 300 K are the static lattice's at those temperatures' volumes, so they have only the softening that comes from swelling. The modes are grouped by frequency, and their Grüneisen parameters are weighted by heat capacity. Those, the thermal pressures and any compliances are at the volume of 0 K with zero-point motion, and the mean coefficient is the thermal pressure over three times the modulus there.", "Wavevectors q are in the reciprocal axes of the conventional cell.", "The values leave out spin–orbit coupling.", "The remaining notes are on the crystal's structure and ground state.", "The gap in r²SCAN+rVV10 is typically 20 to 30% too narrow, by our tests."], "caution": "The crystal's structure or ground state is in some doubt; see the notes after the results.", "values": {"mean_linear_expansion_at_300_K_1e-6_per_K": 9.6, "expansion_by_axis_at_300_K_1e-6_per_K": {"a": 8.7, "b": 8.7, "c": 11.5}, "thermal_pressure_by_axis_at_300_K_MPa_per_K": {"a": 1.6, "b": 1.6, "c": 0.53}, "compliances_at_0_K_per_TPa": {"S11 + S12": 5.87, "S13": -1.66, "S33": 32.1}, "mean_linear_expansion_by_temperature_1e-6_per_K": {"100 K": 6.3, "200 K": 8.8, "300 K": 9.6, "400 K": 10.0, "500 K": 10.1, "700 K": 10.3, "1000 K": 10.3, "1300 K": 10.4}, "mean_linear_expansion_from_300_to_1000_K_1e-6_per_K": 10.2, "fully_quasi_harmonic_expansion_at_300_K_1e-6_per_K": 10.3, "mean_gruneisen_parameter_at_300_K": 0.48, "mean_frequency_by_third_of_the_modes_cm-1": {"lowest": 85, "middle": 241, "highest": 311}, "gruneisen_parameter_by_third_of_the_modes": {"lowest": 0.7, "middle": 0.4, "highest": 0.3}, "part_of_mean_expansion_by_third_of_the_modes_1e-6_per_K": {"lowest": 4.8, "middle": 2.7, "highest": 2.1}, "thermal_pressure_at_300_K_MPa_per_K": 0.78, "zero_point_swelling_percent_of_volume": 0.38, "volume_at_300_K_Å3_per_atom": 23.12, "density_at_300_K_g_per_cm3": 5.81, "static_bulk_modulus_GPa": 28, "bulk_modulus_at_0_K_GPa": 27, "bulk_modulus_at_300_K_GPa": 25, "heat_capacity_at_constant_pressure_at_300_K_J_per_K_mol_atoms": 22.6, "specific_heat_at_300_K_J_per_g_K": 0.28, "calculated_wavevectors": [{"at": "Γ", "modes_as_cm-1_and_gruneisen_parameter": [[155, 0.5], [155, 0.5], [263, 0.27], [263, 0.27], [307, 0.08], [333, 0.56]]}, {"at": "q = (0, 0, 3/5)", "modes_as_cm-1_and_gruneisen_parameter": [[9, 6.6], [9, 6.6], [25, 7.7], [157, 0.6], [157, 0.6], [262, 0.25], [262, 0.25], [327, 0.25], [333, 0.52]]}, {"at": "q = (0, 0, 6/5)", "modes_as_cm-1_and_gruneisen_parameter": [[14, 6.4], [14, 6.4], [40, 7.7], [159, 0.8], [159, 0.8], [262, 0.22], [262, 0.22], [326, 0.23], [332, 0.48]]}, {"at": "q = (1/5, 0, 1/5)", "modes_as_cm-1_and_gruneisen_parameter": [[31, 1.6], [55, 0.3], [96, 0.4], [184, 0.46], [257, 0.39], [258, 0.31], [301, 0.19], [320, 0.21], [326, 0.5]]}, {"at": "q = (0, 1/5, 2/5)", "modes_as_cm-1_and_gruneisen_parameter": [[32, 2.1], [55, 0.3], [97, 0.5], [184, 0.45], [257, 0.29], [258, 0.38], [294, 0.1], [324, 0.22], [325, 0.54]]}, {"at": "q = (0, 1/5, 1)", "modes_as_cm-1_and_gruneisen_parameter": [[40, 3.8], [55, 0.4], [96, 0.4], [185, 0.58], [257, 0.25], [258, 0.33], [288, 0.04], [321, 0.45], [323, 0.31]]}, {"at": "q = (1/5, 0, 7/5)", "modes_as_cm-1_and_gruneisen_parameter": [[43, 4.3], [56, 0.5], [94, 0.2], [187, 0.65], [256, 0.23], [258, 0.3], [291, 0.03], [315, 0.45], [322, 0.31]]}, {"at": "q = (1/5, 0, 4/5)", "modes_as_cm-1_and_gruneisen_parameter": [[38, 3.3], [56, 0.5], [95, 0.3], [186, 0.58], [257, 0.32], [257, 0.27], [302, 0.04], [311, 0.38], [324, 0.42]]}, {"at": "q = (2/5, 0, 2/5)", "modes_as_cm-1_and_gruneisen_parameter": [[56, 0.3], [79, 0.5], [145, 0.4], [210, 0.28], [254, 0.41], [259, 0.56], [292, 0.49], [308, 0.42], [335, 0.18]]}, {"at": "q = (0, 2/5, 1/5)", "modes_as_cm-1_and_gruneisen_parameter": [[55, 0.1], [78, 0.5], [147, 0.5], [210, 0.29], [253, 0.38], [259, 0.54], [287, 0.31], [312, 0.53], [335, 0.22]]}, {"at": "q = (0, 2/5, 4/5)", "modes_as_cm-1_and_gruneisen_parameter": [[55, 0.1], [78, 0.5], [146, 0.4], [211, 0.38], [252, 0.3], [257, 0.4], [284, 0.25], [312, 0.53], [336, 0.27]]}, {"at": "q = (0, 2/5, 7/5)", "modes_as_cm-1_and_gruneisen_parameter": [[56, 0.2], [78, 0.5], [145, 0.3], [212, 0.41], [252, 0.29], [256, 0.33], [286, 0.34], [309, 0.47], [336, 0.28]]}, {"at": "q = (2/5, 0, 1)", "modes_as_cm-1_and_gruneisen_parameter": [[57, 0.4], [79, 0.6], [144, 0.3], [211, 0.35], [253, 0.36], [257, 0.44], [292, 0.57], [305, 0.33], [335, 0.23]]}, {"at": "q = (1/5, 1/5, 3/5)", "modes_as_cm-1_and_gruneisen_parameter": [[51, 0.4], [88, 0.4], [136, 0.3], [230, 0.43], [250, 0.53], [257, 0.33], [300, 0.25], [311, 0.55], [325, 0.21]]}, {"at": "q = (1/5, 1/5, 0)", "modes_as_cm-1_and_gruneisen_parameter": [[50, 0.2], [87, 0.4], [137, 0.4], [229, 0.37], [250, 0.6], [258, 0.38], [299, 0.25], [313, 0.58], [325, 0.17]]}, {"at": "q = (1/5, 1/5, 6/5)", "modes_as_cm-1_and_gruneisen_parameter": [[52, 0.6], [88, 0.4], [134, 0.2], [232, 0.53], [249, 0.42], [255, 0.25], [300, 0.22], [307, 0.52], [326, 0.26]]}, {"at": "q = (2/5, 1/5, 1/5)", "modes_as_cm-1_and_gruneisen_parameter": [[54, 0.0], [112, 0.3], [147, 0.3], [248, 0.37], [250, 0.48], [262, 0.5], [295, 0.51], [303, 0.41], [330, 0.19]]}, {"at": "q = (1/5, 2/5, 2/5)", "modes_as_cm-1_and_gruneisen_parameter": [[54, -0.1], [112, 0.3], [148, 0.3], [247, 0.36], [250, 0.52], [260, 0.37], [293, 0.39], [305, 0.49], [331, 0.24]]}, {"at": "q = (1/5, 2/5, 1)", "modes_as_cm-1_and_gruneisen_parameter": [[53, -0.2], [111, 0.3], [148, 0.3], [248, 0.41], [249, 0.48], [258, 0.28], [291, 0.34], [306, 0.51], [331, 0.27]]}]}, "measured": ["Measured on HfS2 (P-3m1): bulk modulus 31.9 GPa.", "Measured on HfS2 (P-3m1): density 6.03 g/cm³.", "Measured on HfS2 (hexagonal, P-3m1): density 6.03 g/cm³ (theoretical density).", "Measured on HfS2 (hexagonal, P-3m1): density 6 g/cm³."], "structure": {"cell": {"a": 3.633, "c": 18.021}, "sites": [["Hf", "3a", 0, 0, 0], ["S", "6c", 0, 0, 0.2536]], "relaxed_in": "r²SCAN+rVV10", "starting_structure": "a calculated one from the Alexandria database"}, "ground_state": {"method": "r²SCAN+rVV10", "program": "dft", "energy_above_hull_meV_per_atom": 7, "magnetic_order": "none"}, "notes_on_the_results": {"notes": ["As a check, a set that samples the zone more coarsely (the 8 distinct wavevectors of a superlattice 14.5 Å across, in supercells of up to 12 atoms) gives a mean coefficient of 9.6 × 10⁻⁶/K and a mean Grüneisen parameter of 0.48, both at 300 K. Along an axis the two sets' coefficients differ by up to 0.2 × 10⁻⁶/K.", "In the coarser set of wavevectors, the Grüneisen parameters of the groups of modes differ by up to 0.01, and their mean frequencies by up to 1%.", "Modes with a negative Grüneisen parameter cancel under 1% of what the rest adds to the mean coefficient. In the coarser set that share is 1%.", "In DFT the crystal has no imaginary mode at the wavevectors that were calculated for these numbers, at the volume that it has at rest. It is stable throughout the zone in the learned potentials PET-OMAD, PET-MAD and PET-OMat, on structures that the potentials relaxed and DFT didn't.", "A separate calculation of its harmonic spectrum, by frozen waves, found no imaginary mode at its own wavevectors.", "The remaining notes are on the crystal's structure and ground state.", "The crystal lies 7 meV per atom above another structure of this formula, in space group P-3m1."]}, "run_times": {"this_property": ["The learned potential PET-OMAD, relaxation, and quasi-harmonic phonons in supercells (3-atom unit cell): 22 s on 4 vCPUs (Intel Xeon).", "The learned potential PET-MAD, relaxation, and quasi-harmonic phonons in supercells (3-atom unit cell): 28 s on 4 vCPUs (Intel Xeon).", "The learned potential PET-OMat, relaxation, and quasi-harmonic phonons in supercells (3-atom unit cell): 26 s on 4 vCPUs (Intel Xeon).", "r²SCAN+rVV10 single point, 68 runs: from 5 s (3 atoms, 432 k-points) to 41 s (6 atoms, 180 k-points) on 4 vCPUs (Intel Xeon), summing to 29 min.", "r²SCAN+rVV10 single point, 288 runs: from 5 s (12 atoms, 80 k-points) to 62 s (15 atoms, 72 k-points, 529 eV cutoff) on 16 vCPUs, summing to 82 min.", "Together these used 24 vCPU-hours."]}}